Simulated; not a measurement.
{"formula": "SrTiSn3", "space_group": "P6_3/mmc", "property": "Mössbauer parameters", "of": {"nucleus": "119Sn"}, "method": {"name": "r²SCAN", "program": "our DFT code", "known_error": "In our tests its isomer shifts missed 27 measured ones by 0.12 mm/s on average, and its splittings were typically a quarter off, and too large for tin(II)."}, "notes": ["The parameters are for atoms at rest. Velocities are for the γ ray of 23.87 keV. The splitting has the sign of eQVzz, for the excited level's tabulated quadrupole moment Q of −132 mb (Stone, IAEA, INDC(NDS)-0833, 2021).", "The hyperfine field rests on the calculated magnetic order, leaves out its orbital and dipolar parts, and isn't given as a value. At Sb in Pd₂MnSb it was 15% too large (Phys. Rev. C 13, OSTI 7362589).", "The isomer shift is against CaSnO₃ or SnO₂, from the density at the nucleus by a straight line that is fitted to the measured shifts of 27 sites. How well it ranks similar crystals hasn't been tested.", "Spin–orbit coupling is left out, which can move the gradients at and beside Sn. In our tests it moved some heavy elements' by next to nothing, and Bi's in Bi₂Se₃ by over half.", "The gradients are those of the magnetic state, whose order, uneven filling of the orbitals or slight distortion can give a site a gradient or an asymmetry that the structure's symmetry forbids.", "Where the asymmetry is near 1, the signs and Vzz's axis say little.", "A range runs over a site's atoms, which the magnetic state makes differ."], "caution": "The crystal's structure or ground state is in some doubt; see the notes after the results.", "values": {"sites": {"Sn": {"isomer_shift_mm_per_s": 2.06, "quadrupole_splitting_mm_per_s": -0.62, "Vzz_1e21_V_per_m2": 6.71, "asymmetry": {"from": 0.85, "to": 0.88}, "Vzz_axis": "at right angles to c", "contact_hyperfine_field_T": null}}}, "structure": {"cell": {"a": 6.947, "c": 6.352}, "sites": [["Sr", "2c", "1/3", "2/3", 0.25], ["Ti", "2a", 0, 0, 0], ["Sn", "6h", 0.808, 0.616, 0.25]], "relaxed_in": "r²SCAN", "starting_structure": "a calculated one from the Alexandria database"}, "ground_state": {"method": "r²SCAN", "program": "our DFT code", "energy_above_hull_meV_per_atom": 61, "magnetic_order": "antiferromagnetic", "kind_of_order_is_decided_in_this_method": false}, "repeats": [{"of": "a Mössbauer calculation", "report": ["Where the record gives no value, any figure that this repeat has for it isn't a value either.", "Mössbauer parameters of ¹¹⁹Sn, by VASP in r²SCAN, for the crystal at rest. Every atom is held where it was in our DFT code's calculation of the quadrupole splitting.", "Sn: quadrupole splitting −0.60 mm/s, from Vzz = +6.59 at right angles to c and η = 0.80 to 0.83.", "Vzz is in 10²¹ V/m², and the splitting is for Q = −132 mb.", "Spin–orbit coupling is left out, which can move the gradients at and beside Sn.", "By ABINIT in r²SCAN, with every atom held where it was in our DFT code's calculation, the isomer shift of ¹¹⁹Sn is +2.06 mm/s at Sn. ABINIT freezes the core electrons, so it has a straight-line calibration of its own, which misses 27 measured sites by 0.12 mm/s on average.", "ABINIT's shift is for our DFT code's structure, and comes from a line of its own, fitted to nearly the same measured crystals. The number of sites follows from the structure, which the repeat holds, so it isn't checked."]}], "notes_on_the_results": {"notes": ["At Sn the calculation gives a contact hyperfine field of size 2.9 T.", "By Löwdin's projections, Sn's valence shell holds 1.40 s and 2.84 p electrons, of which the p orbital along the axis of Vzz holds 0.91 electrons, and the two across it 0.96 each on average. These counts move charge from anions to cations, so they compare only between sites with like neighbours, and to about 0.03 electron. In our tests an imbalance of under 0.2 electron followed the gradient poorly. In a few test crystals an s electron was worth about +3.6 mm/s of shift, and a p electron −0.4.", "The remaining notes are on the crystal's structure and ground state.", "The magnetic order is undecided, since the lowest states are too close to rank with confidence. Only some starts reach its moments, and DFT often gives such a metal moments that the real one lacks, so this one's may not be real."]}, "run_times": {"this_property": ["Our DFT code, r²SCAN single point with electric field gradients, 2 runs (20 atoms, spin-polarised): 63 s (180 k-points) and 1.7 min (392 k-points) on 16 vCPUs (AMD EPYC).", "Our DFT code, r²SCAN single point (20 atoms, 192 k-points, spin-polarised): 2.7 min on 16 vCPUs (Intel Xeon).", "Together these used 86 vCPU-minutes."]}}